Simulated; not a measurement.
{"formula": "CsAgPaTe4", "space_group": "P2_1/m", "property": "Bader charges", "method": {"name": "r²SCAN+rVV10, with Bader's analysis of the density", "program": "our DFT code", "known_error": "In our tests on over 100 crystals, our DFT code's and VASP's mean charges of an element differed by 0.01 e in the median, and by about 0.3 e at most, in perchlorates, where our DFT code's match a calculation with all the electrons."}, "notes": ["Sites are numbered by element in the order of the structure's list, and are given only where an element's atoms differ by 0.05 e or more.", "A Bader charge is not an oxidation state: in a salt it's usually smaller, and in an alloy it also counts how the atoms share the space.", "Our own script averages the atoms' charges, and gives any maximum of the density on a bond between two like atoms of a non-metal or metalloid to those atoms.", "Electrons between the atoms, as in an electride, count as an atom's unless the density has a maximum there.", "The values leave out spin–orbit coupling.", "The remaining notes are on the crystal's structure and ground state.", "Few compounds of Pa have been made, so a missing competing phase is likelier than usual.", "DFT can miss strong correlation in the 5f bands of protactinium, so the real states at the Fermi level may be quite different."], "structure": {"cell": {"a": 7.691, "b": 6.301, "c": 10.445, "beta": 110.38}, "sites": [["Cs", "2e", 0.1977, 0.25, 0.0489], ["Ag", "2e", 0.7311, 0.25, 0.685], ["Pa", "2e", 0.2755, 0.25, 0.5606], ["Te", "2e", 0.5321, 0.25, 0.8499], ["Te", "2e", 0.5565, 0.25, 0.407], ["Te", "4f", 0.0294, 0.5102, 0.6904]], "relaxed_in": "r²SCAN+rVV10", "starting_structure": "a calculated one from the Alexandria database"}, "values": {"mean_charges_e": {"Cs": 0.76, "Ag": 0.01, "Pa": 1.87, "Te": -0.66}, "charges_of_unlike_sites_e": {"Te1": -0.74, "Te2": -0.76, "Te3": -0.57}, "mean_basin_volumes_Å3": {"Cs": 37.5, "Ag": 21.6, "Pa": 22.2, "Te": 39.0}}, "ground_state": {"method": "r²SCAN+rVV10", "program": "our DFT code", "energy_above_hull_meV_per_atom": 41, "magnetic_order": "none"}, "notes_on_the_results": {"notes": ["The remaining notes are on the crystal's structure and ground state.", "Spin–orbit coupling takes the ground state's density of states at the Fermi level from 0.19 to 0.33 per eV per atom."]}, "run_times": {"this_property": ["Our DFT code, r²SCAN+rVV10 single point with Bader charges (14 atoms, 192 k-points): 70 s on 16 vCPUs (Intel Xeon)."]}}